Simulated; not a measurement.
{"formula": "MgO", "space_group": "P6_3/mmc", "property": "effective masses", "method": {"name": "r²SCAN without spin–orbit coupling or phonons, as the bare bands' conductivity masses, averaged over each edge's carriers at 300 K", "program": "The DFT code and BoltzTraP2 26.3.1", "known_error": "In our tests against HSE06 with spin–orbit coupling, r²SCAN's mean masses were 8% off for the electrons of 12 semiconductors and 13% off for the holes of nine, which were mostly too light."}, "notes": ["A carrier's mass is the harmonic mean over directions.", "The distance to the next band is the least at one k-point, among the states within 0.1 eV of the edge.", "The remaining notes are on the crystal's structure and ground state.", "The gap in r²SCAN is typically 20 to 30% too narrow, by our tests."], "structure": {"cell": {"a": 2.965, "c": 29.46}, "sites": [["Mg", "2a", 0, 0, 0], ["Mg", "2b", 0, 0, 0.25], ["Mg", "4f", "1/3", "2/3", 0.0825], ["Mg", "4f", "1/3", "2/3", 0.6649], ["O", "4e", 0, 0, 0.1237], ["O", "4f", "1/3", "2/3", 0.2061], ["O", "4f", "1/3", "2/3", 0.5412]], "relaxed_in": "r²SCAN", "starting_structure": "a calculated one from the Alexandria database"}, "values": {"electron_mass_mₑ": 0.44, "electron_masses_by_direction_mₑ": {"in the ab plane": 0.39, "along c": 0.63}, "electron_density_of_states_mass_mₑ": 0.44, "effective_density_of_conduction_states_at_300_K_per_cm3": 7.4e+18, "conduction_bottom_at": "Γ", "distance_to_the_next_conduction_band_eV": 0.0, "hole_mass_mₑ": 2.1, "hole_masses_by_direction_mₑ": {"in the ab plane": 3.8, "along c": 1.1}, "hole_density_of_states_mass_mₑ": 5.2, "effective_density_of_valence_states_at_300_K_per_cm3": 2.9e+20, "valence_top_at": "Γ", "distance_to_the_next_valence_band_eV": 0.0}, "ground_state": {"method": "r²SCAN", "program": "dft", "energy_above_hull_meV_per_atom": 44, "magnetic_order": "none"}, "notes_on_the_results": {"notes": ["The remaining notes are on the crystal's structure and ground state.", "The crystal lies 44 meV per atom above another structure of this formula, a measured one (COD 9006768) in space group Fm-3m."]}, "run_times": {"this_property": ["r²SCAN single point with band energies, 6 runs (24 atoms, 64 k-points): from 8 s (bands at 77 k-points) to 18 s (bands at 320 k-points) on 16 vCPUs (AMD EPYC), summing to 71 s.", "r²SCAN single point with band energies (24 atoms, 64 k-points, bands at 1 k-point): 12 s on 4 vCPUs (AMD EPYC).", "BoltzTraP2, band interpolation and Boltzmann transport (24 atoms, 20 bands, 354 irreducible k-points): 65 s on 4 vCPUs (Intel Xeon).", "Together these used 24 vCPU-minutes."]}}